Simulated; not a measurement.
{"formula": "Ag2CdP2S6", "space_group": "C2/c", "property": "lattice thermal conductivity", "of": {"temperature_K": 600}, "method": {"name": "the phonons' Boltzmann equation with three-phonon, four-phonon and isotope scattering, and wave-like tunnelling between branches, on forces from r²SCAN+rVV10", "program": "The DFT code, phono3py 4.13 and FourPhonon 1.3, with our own scripts for the force constants", "known_error": "In our tests near 300 K, some in PBEsol, crystals that were too anharmonic for this method or had imaginary modes came out at 0.3 to 4 times the measured value."}, "notes": ["The crystal is taken as perfectly ordered, and any mixing of its elements on one kind of site, as in a solid solution, would usually lower the conductivity, and greatly if their masses differ widely.", "An element's sites are numbered in the order in which the structure lists them.", "Wavevectors q are in the reciprocal axes of the conventional cell.", "The remaining notes are on the crystal's structure and ground state.", "r²SCAN+rVV10 puts Cu's and Ag's filled d levels too high, so such a compound's gap is typically 0.6 to 1.1 eV too narrow, and can close."], "caution": "Some of these results are doubtful; see the notes after them.", "values": {"conductivity_W_per_m_K": null}, "structure": {"cell": {"a": 6.409, "b": 11.092, "c": 13.393, "beta": 98.34}, "sites": [["Ag", "8f", 0.0422, 0.0831, 0.3644], ["Cd", "4e", 0, 0.4209, 0.25], ["P", "8f", 0.0309, 0.2492, 0.8357], ["S", "8f", 0.068, 0.4106, 0.6161], ["S", "8f", 0.1373, 0.1108, 0.6152], ["S", "8f", 0.1539, 0.2729, 0.122]], "relaxed_in": "r²SCAN+rVV10", "starting_structure": "a calculated one from the Materials Cloud three-dimensional crystals database, as copied in the data set Massive Atomic Diversity"}, "ground_state": {"method": "r²SCAN+rVV10", "program": "dft", "energy_above_hull_meV_per_atom": 0, "magnetic_order": "none"}, "notes_on_the_results": {"notes": ["The conductivity isn't settled, since at 600 K the calculated widths of its phonons are on average 13.6% of their frequencies, and we trust this perturbation theory only up to 8%. Without four-phonon scattering, whose calculated rates are unsure once they are so high, the mean width would be 5.4%. The fitted force constants give no imaginary phonon.", "Much of the heat would pass by tunnelling between modes, which this method overestimates in a crystal of weakly bound layers, chains or molecules. The solution itself came to 0.59 W/(m K), as a mean over directions. That and the figures below may be far off, and count as no values. In our tests, crystals that were too anharmonic mostly came out at 0.4 to 0.9 times their measured conductivities, but CuI at 4 times. The force constants were fitted to the forces in 70 randomly displaced supercells, with Born charges found by perturbation theory with r²SCAN.", "By direction, the solution came to 0.70 W/(m K) along a, 0.80 along b and 0.28 along c. The lowest isn't settled, since much of it is tunnelling between modes, which this method overestimates across weakly bound layers or chains.", "The heat capacity is 1.86 MJ/(m³ K). In displacements as large as classical thermal motion's, the cubic forces are 26% of the harmonic ones. The strongest bonds set that figure, which says little of a loosely held atom. Over all the modes, most of which carry little heat, the phonons' widths are on average 13.6% of their frequencies, and would be 5.4% without four-phonon scattering. Four-phonon collisions make 34% of the scattering of those that carry the heat.", "Half of the heat is carried by phonons below 31 cm⁻¹, and nine tenths below 105, in a spectrum that reaches 580 and whose widest gap runs from 450 to 532. Half is carried by free paths of over 12 nm, in modes that hold 0.34% of the heat capacity. Half is carried by phonons that are faster than 2.0 km/s, and half by those that live longer than 5.4 ps. These medians follow whichever modes still carry the heat, so more scattering can raise them.", "By frequency, in steps of 50 cm⁻¹ from zero, the shares of the heat are 80, 10, 3, 2, 1 and 1%, with 4% above 300. By branch, counted from the lowest at each wavevector, the first 6 carry 10, 7, 8, 11, 12 and 25%, and the other 60 together 25%.", "These are the 8 modes with the largest shares of the heat on this mesh of 270 wavevectors, each with its number of equivalent wavevectors, its frequency, speed and lifetime, and their joint share: branch 6 at q = (0, 1/5, 0), ×2, 30 cm⁻¹, 4.7 km/s, 20 ps, 11.8%; branch 2 at q = (0, 1/5, 0), ×2, 15 cm⁻¹, 2.4 km/s, 42 ps, 6.5%; branch 6 at q = (1/9, 0, 0), ×2, 29 cm⁻¹, 3.8 km/s, 16 ps, 5.7%; branch 1 at q = (1/9, 0, 0), ×2, 9 cm⁻¹, 1.6 km/s, 44 ps, 3.1%; branch 5 at q = (0, 1/5, 1/3), ×4, 30 cm⁻¹, 2.9 km/s, 4.5 ps, 2.3%; branch 1 at q = (0, 0, 1/3), ×2, 10 cm⁻¹, 1.1 km/s, 41 ps, 2.2%; branch 5 at q = (1/9, 0, −1/3), ×2, 29 cm⁻¹, 3.2 km/s, 6.0 ps, 2.2%; branch 1 at q = (1/9, 0, −1/3), ×2, 16 cm⁻¹, 2.0 km/s, 13 ps, 1.8%. The modes nearest Γ also stand for the longer waves that the mesh misses, so their shares, and those of the lowest frequencies, depend on the mesh. The four-phonon rates are sampled at random, so the lifetime and share of a mode that is scattered mostly that way can be far off.", "It would be 70% higher without four-phonon scattering, the same with one isotope of each element, and the same by relaxation times, which treat every collision as resisting the flow. The rise without four-phonon scattering is more than those collisions' share suggests, partly since it rests on modes with little other scattering, which are sampled coarsely. Tunnelling between modes gives 36% of it, or 0.21 W/(m K), which is left out of the shares of the heat above. Our own correction for the longest sound waves, which phono3py's mesh samples poorly, gives 10% of the conductivity. In grains of 100 nm, whose walls scatter every phonon, it is 0.51 W/(m K), or 86% as much. That includes 0.21 W/(m K) of tunnelling, which was calculated again with the walls' scattering added to the modes' widths. Of the heat in those grains, tunnelling aside, half is carried below 35 cm⁻¹ and nine tenths below 145, and the lowest three branches carry 23%. Tunnelling isn't calculated again for the mean values without four-phonon scattering and with one isotope of each element, but is held at 0.21 W/(m K).", "By the fitted force constants, the lowest optical mode at Γ is 23 cm⁻¹, moving the atoms mostly along b, with 41% of its kinetic energy on Ag, 31% on S (11% on S3) and 18% on Cd; and the lowest mode of the waves that double the cell, at q = (0, 0, 1/2), is 14 cm⁻¹, with 40% of its kinetic energy on Ag, 31% on S (11% on S2 and 11% on S3) and 19% on Cd. Under 40 cm⁻¹ the fit can be off by tens of cm⁻¹, and can hide a weak instability. A mode can be low because its atoms are heavy, so these shares needn't show which atom is held most loosely.", "At 600 K its phonons are strongly damped. Heat then also shifts their frequencies, which is left out, and can change the value by a third or more.", "A separate calculation of its harmonic spectrum, by frozen waves, found no imaginary mode at its own wavevectors."]}, "run_times": {"this_property": ["Drawing of randomly displaced supercells: 1 s on 4 vCPUs (AMD EPYC).", "r²SCAN+rVV10 single point, 74 runs: from 10 s (66 atoms, 6 k-points) to 54 s (88 atoms, 2×2×2 k-mesh) on 16 vCPUs, summing to 36 min.", "r²SCAN DFPT permittivity and Born charges with their ground state (22 atoms, 45 k-points, further k-points of its own for the field's response): 2.4 min on 16 vCPUs (Intel Xeon).", "phono3py and FourPhonon, phonon Boltzmann transport with three-phonon scattering and randomly sampled four-phonon processes, after a fit of force constants to given forces (22 atoms, 270 three-phonon q-points): 9.0 min on 16 vCPUs (AMD EPYC).", "Together these used 13 vCPU-hours."]}}